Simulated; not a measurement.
{"formula": "K2GeBr2Cl2", "space_group": "I4/mmm", "property": "band gap", "method": {"name": "HSE06, without phonons or spin–orbit coupling, but for the values that name the coupling", "program": "dft", "known_error": "In our tests on 31 oxides and halides of Zn, Cd, Ga, In, Ge, Sn or Sb, HSE06's gap was nearly always narrower than the measured one, by 0.55 eV on average."}, "notes": ["Coordinates of k are in the reciprocal axes of the conventional cell."], "structure": {"cell": {"a": 5.121, "c": 16.476}, "sites": [["K", "4e", 0, 0, 0.3647], ["Ge", "2a", 0, 0, 0], ["Br", "4e", 0, 0, 0.1688], ["Cl", "4c", 0, 0.5, 0]], "relaxed_in": "r²SCAN+rVV10", "starting_structure": "a calculated one from the Open Quantum Materials Database"}, "values": {"band_gap_eV": 1.93, "gap_type": "direct", "valence_top_at": "zone-boundary point k = (0.5, 0.5, 0)", "conduction_bottom_at": "zone-boundary point k = (0.5, 0.5, 0)", "least_direct_gap_eV": 1.93, "band_gap_with_spin_orbit_eV": 1.87}, "ground_state": {"method": "r²SCAN+rVV10", "program": "dft", "energy_above_hull_meV_per_atom": 40, "band_gap_eV": 1.48, "magnetic_order": "none"}, "notes_on_the_results": {"notes": ["The gap with spin–orbit coupling is HSE06's, less the 0.06 eV that the coupling takes from the gap in r²SCAN on this structure."]}, "run_times": {"this_property": ["HSE06 single point with band energies (7 atoms, 64 k-points, bands at 1 k-point): 12 s on 16 vCPUs (Intel Xeon).", "r²SCAN single point, 2 runs (7 atoms): 4 s (75 k-points) and 8 s (200 k-points) on 4 vCPUs (Intel Xeon).", "r²SCAN single point with band energies, 4 runs (7 atoms, 75 k-points): from 4 s (bands at 7 k-points) to 8 s (bands at 16 k-points) on 4 vCPUs (Intel Xeon), summing to 23 s.", "r²SCAN+SOC single point with band energies (7 atoms, 75 k-points, with a search for the band edges over many further k-points): 8 s on 16 vCPUs (Intel Xeon).", "Together these used 7.7 vCPU-minutes.", "Of these, the runs added for a study of the band edges with spin–orbit coupling (methods run: r²SCAN, r²SCAN+SOC) used 4.5 vCPU-minutes.", "A calculation may also rest on runs that weren't added for it."]}}